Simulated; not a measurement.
{"formula": "CaRhSn2", "space_group": "Cmcm", "property": "plasma frequency and Fermi velocity", "method": {"name": "r²SCAN", "program": "The DFT code and BoltzTraP2 26.3.1", "known_error": "In our tests on 28 metals, its plasma frequencies missed the measured ones by 13% in the median and were mostly too high, most of all in the magnets Fe and FeSn, at 1.7 and 2.6 times the measured."}, "notes": ["BoltzTraP2 interpolated the bands from 505 irreducible k-points. The sums over the Fermi surface are at 300 K, without spin–orbit coupling. The plasma frequency is Drude's, unscreened. All electrons are taken to have one mean free path λ, which isn't calculated. Correlations that make electrons heavier are left out."], "values": {"plasma_frequency_eV": 4.14, "rms_fermi_velocity_1e5_m_per_s": 6.46, "resistivity_times_mean_free_path_1e-16_ohm_m2": 19.6, "lowest_plasma_frequency_eV": 3.63, "highest_plasma_frequency_eV": 4.82, "resistivity_times_mean_free_path_along_best_axis_1e-16_ohm_m2": 14.9, "resistivity_times_mean_free_path_along_worst_axis_1e-16_ohm_m2": 24.6}, "structure": {"cell": {"a": 4.374, "b": 10.904, "c": 7.452}, "sites": [["Ca", "4c", 0, 0.0664, 0.25], ["Rh", "4c", 0, 0.7905, 0.25], ["Sn", "8f", 0, 0.3545, 0.0476]], "relaxed_in": "r²SCAN", "starting_structure": "a calculated one from the Materials Project"}, "ground_state": {"method": "r²SCAN", "program": "dft", "energy_above_hull_meV_per_atom": 0, "magnetic_order": "none"}, "notes_on_the_results": {"notes": ["The plasma frequency is 4.82 eV along a, 3.88 along c and 3.63 along b, with a root mean square of 4.14.", "The resistivity times λ is 14.9 × 10⁻¹⁶ Ω m² along a, 22.1 along c and 24.6 along b, with a harmonic mean of 19.6."]}, "run_times": {"this_property": ["r²SCAN single point with band energies (8 atoms, 240 k-points, bands at 90 k-points): 12 s on 4 vCPUs (AMD EPYC).", "r²SCAN single point with band energies, 4 runs (8 atoms, 240 k-points): from 12 s (bands at 320 k-points) to 18 s (bands at 505 k-points) on 16 vCPUs, summing to 57 s.", "BoltzTraP2, band interpolation and Boltzmann transport, 3 runs (8 atoms, 5 bands): from 5 s (90 irreducible k-points) to 8 s (505 irreducible k-points) on 4 vCPUs (AMD EPYC), summing to 18 s.", "Together these used 17 vCPU-minutes."]}}